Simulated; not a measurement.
{"molecule": "HfOF", "what": "The cross section and rate for the ionisation of fluorooxohafnium by electrons, with its polarisability, in the gas", "formula": "FHfO", "about": "Each species is calculated as one molecule in vacuum, in its lowest form found. Molecules are chosen to fill series, and some have never been made.", "series": ["The ions of MOF, in the gas", "The ions of Hf(O)X, in the gas", "The ions of HfOFₙ, in the gas"], "method": {"structure": "The lowest form found of the neutral, a doublet, from starts that the learned potential OrbMol-v2 proposed. It was relaxed in ωB97X-D3(BJ), in PySCF.", "cross_section": "The binary-encounter-Bethe (BEB) model of Kim and Rudd (Phys. Rev. A 50, 3954), a formula with no fitted constant, on the binding and kinetic energies of Hartree–Fock orbitals from PySCF 2.15.1. Those are in def2-TZVP. The level with the largest share (98%) of the orbital that ωB97X-D3(BJ)'s ion lacks is moved to ωB97M-V's vertical ionisation energy, as is any that lies above that, and the others keep Hartree–Fock's energies, which are often too deep. The rates depend strongly on those levels, so they're rougher than the peak. It's the total over all the ions that a collision gives, but leaves out excitation followed by autoionisation. Orbitals of like energies are listed together. Atoms beyond Ne have that basis uncontracted, and SBKJC core potentials, after Huo and Kim (Chem. Phys. Lett. 319, 576). Ionisation from those cores is left out.", "on_G₀W₀'s_levels": "The same sum, on ωB97X-D3(BJ)'s orbitals in that basis, with their binding energies from PySCF's G₀W₀ (density-fitted, by analytic continuation), and with no level moved. Each estimates a band of the photoelectron spectrum, without spin–orbit coupling, though beyond about 20 eV a real band often breaks up into satellites. Levels that DFT puts deeper than 40 eV only keep DFT's energies, and are marked so. A level's make-up is Löwdin's, in the free atoms' orbitals. Each spin has levels of its own, which only roughly stand for the ion's multiplets.", "dipole_and_polarisability": "ωB97M-V without its VV10 term, in PySCF, with all electrons in x2c-TZVPPall and diffuse functions. The polarisability is the electronic part alone, from the dipole in small static fields."}, "checks_against_measurements": ["On 1 measured peak cross section of a transition metal's compound, BEB on Hartree–Fock's levels is off by 0.30 Å² (2.0%), but that is too few to judge. BEB on G₀W₀'s levels is off by 9.7%.", "The rates, and the cross sections away from the peak, aren't checked.", "On 23 measured first photoelectron bands of transition metals' compounds (mostly closed shells), G₀W₀ is off by a mean of 0.25 eV (2.6%) and at most 0.7 eV, which passes the limit of 5% that was set beforehand. Their deeper levels aren't checked.", "On 16 measured polarisabilities (of hydrides, halides, three metallocenes and OsO4), ωB97M-V is off by a mean of 0.31 Å³ (3.6%), which passes the limit of 6% that was set beforehand, as do its trends. It had no case like this one, so this counts as unchecked."], "vertical_ionisation_energy_eV": {"ωB97M-V": 7.87, "PBE0-D3(BJ)": 7.99, "r²SCAN-D4": 7.97, "B2GP-PLYP-D3(BJ)": 7.86, "CCSD(T)": 7.8}, "Hartree–Fock_orbitals_[binding_eV,kinetic_eV,electrons]": [[8.1, 14.1, 1, "moved to the ionisation energy"], [12.2, 51.2, 2], [12.6, 53.9, 2], [12.9, 63.7, 2], [17.0, 78.8, 4], [17.7, 81.8, 2], [31.4, 80.7, 2], [40.8, 100.9, 2], [46.1, 44.6, 3], [47.0, 46.2, 3], [82.6, 33.0, 2], [558.1, 794.6, 2], [714.5, 1013.4, 2]], "BEB_cross_section_Å²": {"8 eV": 0.0223, "10 eV": 0.395, "12 eV": 0.722, "15 eV": 1.5, "20 eV": 2.8, "30 eV": 4.62, "50 eV": 6.1, "70 eV": 6.59, "100 eV": 6.61, "200 eV": 5.58, "500 eV": 3.48, "1000 eV": 2.16}, "its_peak": {"eV": 85, "Å²": 6.66}, "BEB_rate_coefficient_for_Maxwellian_electrons_m³_per_s": {"kT = 2 eV": {"value": 4.2e-16, "with_the_methods'_highest_and_lowest_ionisation_energies": [3.9e-16, 4.4e-16]}, "kT = 3 eV": {"value": 2.3e-15, "with_the_methods'_highest_and_lowest_ionisation_energies": [2.2e-15, 2.4e-15]}, "kT = 5 eV": {"value": 1.2e-14, "with_the_methods'_highest_and_lowest_ionisation_energies": [1.1e-14, 1.2e-14]}, "kT = 10 eV": {"value": 5e-14, "with_the_methods'_highest_and_lowest_ionisation_energies": [4.9e-14, 5.1e-14]}}, "on_G₀W₀'s_levels": {"G₀W₀_levels_[binding_eV,kinetic_eV,electrons,make-up]": [[8.0, 16.2, 1, "67% Hf 6s, 20% Hf 5d"], [11.3, 60.8, 4, "78% O 2p"], [11.4, 52.7, 2, "76% O 2p, 20% Hf 5d"], [14.8, 78.6, 4, "90% F 2p"], [15.4, 82.1, 2, "88% F 2p"], [26.4, 82.5, 2, "80% O 2s"], [35.2, 106.5, 2, "87% F 2s"], [41.9, 43.7, 6, "95% Hf 5p", "DFT's"], [73.9, 33.5, 2, "98% Hf 5s", "DFT's"], [521.7, 793.9, 2, "100% O 1s", "DFT's"], [673.0, 1012.9, 2, "100% F 1s", "DFT's"]], "BEB_cross_section_Å²": {"8 eV": 0.000634, "10 eV": 0.337, "12 eV": 0.776, "15 eV": 1.76, "20 eV": 3.4, "30 eV": 5.44, "50 eV": 7.13, "70 eV": 7.66, "100 eV": 7.65, "200 eV": 6.41, "500 eV": 3.96, "1000 eV": 2.46}, "its_peak": {"eV": 83, "Å²": 7.72}, "BEB_rate_coefficient_for_Maxwellian_electrons_m³_per_s": {"kT = 2 eV": 4.3e-16, "kT = 3 eV": 2.6e-15, "kT = 5 eV": 1.3e-14, "kT = 10 eV": 5.9e-14}, "agreement": "Its first level, at 8.00 eV, is 2% above ωB97M-V's vertical ionisation energy. Its peak is 16% above that on Hartree–Fock's levels, and its rate at kT = 3 eV is 11% above theirs."}, "in_ωB97M-V": {"dipole_moment_D": 4.68, "mean_polarisability_Å³": 10.4}, "atoms_in_ωB97X-D3(BJ)_Å": "Hf 0.000 0.000 0.000; O 1.651 0.521 -0.187; F -1.142 0.837 -1.297", "run_times": ["ωB97X-D3(BJ) relaxations of a neutral species, with its vibrations, and its single points in four functionals and with spin–orbit coupling, and its ions at that structure, its Hartree–Fock orbitals and its dipole in small fields, in PySCF (3 atoms): 332 s on 4 vCPUs (AMD EPYC).", "ωB97X-D3(BJ) single points of a neutral and its cation, with the neutral's Hartree–Fock orbitals and G0W0 levels, in PySCF (3 atoms): 13 s on 4 vCPUs (AMD EPYC)."]}